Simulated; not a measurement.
{"formula": "TlPdPaS3", "space_group": "Cmcm", "property": "band gap", "method": {"name": "HSE06, without phonons or spin–orbit coupling, but for the values that name the coupling", "program": "dft", "known_error": "In our three tests on gaps that end in an empty f level, HSE06 without spin–orbit coupling lay 0 to 1.1 eV above the measured optical gap."}, "notes": ["HSE06's band edges were sought on its k-mesh, at points where the ground state's bands lie at or near their edges, and where its own levels pointed to a narrower gap. So a place that symmetry doesn't fix is usually taken from those bands, and is only rough.", "The change that spin–orbit coupling makes to the gap is from HSE06 made self-consistent with it.", "Coordinates of k are in the reciprocal axes of the conventional cell.", "The remaining notes are on the crystal's structure and ground state.", "Few compounds of Pa have been made, so a missing competing phase is likelier than usual."], "values": {"band_gap_eV": 1.27, "gap_type": "indirect", "valence_top_at": "Γ", "conduction_bottom_at": "near k = (0.44, 0.67, 0)", "least_direct_gap_eV": 1.53, "least_direct_gap_at": "Γ", "band_gap_with_spin_orbit_eV": 1.09, "least_direct_gap_with_spin_orbit_eV": 1.34}, "structure": {"cell": {"a": 3.99, "b": 13.522, "c": 10.253}, "sites": [["Tl", "4c", 0, 0.2521, 0.25], ["Pd", "4c", 0, 0.5555, 0.25], ["Pa", "4a", 0, 0, 0], ["S", "4c", 0, 0.9444, 0.25], ["S", "8f", 0, 0.37, 0.536]], "relaxed_in": "r²SCAN+rVV10", "starting_structure": "a calculated one from the Alexandria database"}, "ground_state": {"method": "r²SCAN+rVV10", "program": "dft", "energy_above_hull_meV_per_atom": 0, "band_gap_eV": 0.67, "band_gap_with_spin_orbit_eV": 0.48, "magnetic_order": "none"}, "notes_on_the_results": {"notes": ["The coupling changes the ground state's gap by at most a third, and on average narrows its direct gaps by under a third of the least one, so the bands are taken not to be inverted by it."]}, "run_times": {"this_property": ["HSE06 single point with band energies, 3 runs (12 atoms): from 75 s (20 k-points, bands at 6 k-points) to 5.5 min (81 k-points, bands at 7 k-points) on 16 vCPUs (Intel Xeon), summing to 8.3 min.", "HSE06+SOC single point (12 atoms, 48 k-points): 67 min on 16 vCPUs (Intel Xeon).", "Together these used 20 vCPU-hours."]}}